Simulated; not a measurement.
{"formula": "YbPdGe", "space_group": "Imm2", "property": "electric field gradients and quadrupole couplings", "method": {"name": "r²SCAN", "program": "our DFT code", "known_error": "In our tests on 74 crystals, none a known magnet or with a U, 83 quadrupole couplings lay typically 10% from the measured ones, but small ones can be far off, and in four salts with nearly degenerate d orbitals Fe's Mössbauer splittings were mostly 1.6 to 3 times too large."}, "notes": ["The gradients are for atoms at rest. Vzz is the tensor's principal value of largest size. A coupling is the size of eQVzz/h, for the isotope's tabulated quadrupole moment Q (Stone, IAEA, INDC(NDS)-0833, 2021). A site's number counts its element's sites in the structure's order.", "Spin–orbit coupling is left out, which can move the gradients at and beside Yb. In our tests it moved some heavy elements' by next to nothing, and Bi's in Bi₂Se₃ by over half.", "The gradients are those of the magnetic state, whose order, uneven filling of the orbitals or slight distortion can give a site a gradient or an asymmetry that the structure's symmetry forbids. Where it makes a site's atoms differ, the largest is given. An NQR line leaves out the hyperfine field of that order, which would split it.", "The remaining notes are on the crystal's structure and ground state.", "A real form can lie above another if it is made at high pressure or temperature. DFT can also misrank two forms, as r²SCAN puts rutile above anatase, and hcp Co above bcc.", "r²SCAN binds trivalent Yb too weakly, by about 0.6 eV for each Yb atom beyond its usual error, and divalent YbCl₂ by 0.4, in our tests against measurement. It also puts Yb's filled 4f levels too high, which narrows the gap of a compound of divalent Yb or closes it."], "caution": "Some of these results are doubtful; see the notes after them.", "structure": {"cell": {"a": 4.386, "b": 21.026, "c": 7.515}, "sites": [["Yb", "2a", 0, 0, 0], ["Yb", "2b", 0, 0.5, 0.0888], ["Yb", "4d", 0, 0.1652, 0.0912], ["Yb", "4d", 0, 0.3323, 1.0003], ["Pd", "4d", 0, 0.0711, 0.3794], ["Pd", "4d", 0, 0.2316, 0.7127], ["Pd", "4d", 0, 0.3962, 0.3774], ["Ge", "4d", 0, 0.0988, 0.7079], ["Ge", "4d", 0, 0.2669, 0.3846], ["Ge", "4d", 0, 0.4369, 0.7066]], "relaxed_in": "r²SCAN", "starting_structure": "a calculated one from the Materials Project"}, "values": {"sites": {"Yb1": {"Vzz_1e21_V_per_m2": null}, "Yb2": {"Vzz_1e21_V_per_m2": null}, "Yb3": {"Vzz_1e21_V_per_m2": null}, "Yb4": {"Vzz_1e21_V_per_m2": null}, "Pd1": {"Vzz_1e21_V_per_m2": 11.3, "asymmetry": 0.12, "isotope": "105Pd", "quadrupole_coupling_size_MHz": 180, "highest_NQR_line_MHz": 53.8}, "Pd2": {"Vzz_1e21_V_per_m2": 7.58, "asymmetry": 0.19, "isotope": "105Pd", "quadrupole_coupling_size_MHz": 121, "highest_NQR_line_MHz": 36.0}, "Pd3": {"Vzz_1e21_V_per_m2": 6.49, "asymmetry": 0.15, "isotope": "105Pd", "quadrupole_coupling_size_MHz": 104, "highest_NQR_line_MHz": 30.9}, "Ge1": {"Vzz_1e21_V_per_m2": 9.21, "asymmetry": 0.1, "Vzz_axis": "along b (towards a neighbouring Pd)", "isotope": "73Ge", "quadrupole_coupling_size_MHz": 43.7, "highest_NQR_line_MHz": 7.27}, "Ge2": {"Vzz_1e21_V_per_m2": 7.85, "asymmetry": 0.2, "Vzz_axis": "towards a neighbouring Pd", "isotope": "73Ge", "quadrupole_coupling_size_MHz": 37.2, "highest_NQR_line_MHz": 6.18}, "Ge3": {"Vzz_1e21_V_per_m2": 7.04, "asymmetry": 0.35, "Vzz_axis": "towards a neighbouring Ge", "isotope": "73Ge", "quadrupole_coupling_size_MHz": 33.4, "highest_NQR_line_MHz": 5.5}}}, "ground_state": {"method": "r²SCAN", "program": "our DFT code", "energy_above_hull_meV_per_atom": 8, "magnetic_order": "ferrimagnetic", "kind_of_order_is_decided_in_this_method": false}, "notes_on_the_results": {"notes": ["In 10²¹ V/m², Vzz comes out as +1.52 (asymmetry 0.92) at Yb1, −3.21 (asymmetry 0.58) at Yb2, −2.07 (asymmetry 0.67) at Yb3 and +6.13 (asymmetry 0.45) at Yb4. That isn't given as a value, since the f shell may be partly filled, and this calculation can't be relied on for which of its orbitals are filled.", "By Löwdin's projections, Ge1's p orbital along the axis of Vzz holds 0.91 electrons, and the two across it 1.03 each on average; Ge2's p orbital along the axis of Vzz holds 0.92 electrons, and the two across it 1.02 each on average; Ge3's p orbital along the axis of Vzz holds 0.88 electrons, and the two across it 1.03 each on average. These counts move charge from anions to cations, so they compare only between sites with like neighbours, and to about 0.03 electron. In our tests an imbalance of under 0.2 electron followed the gradient poorly.", "The gradient at Pd1, Pd2 and Pd3 is what is left of large parts that cancel. In our repeats of gradients over 0.3 × 10²¹ V/m² that passed our other checks, our DFT code's and VASP's sizes differed by over a quarter at 3 of 36 sites of Pd and 12 of 55 of Pt.", "At Pd1, Pd2 and Pd3, a coarser mesh of k-points may change the gradient by up to a quarter, or by 0.04 × 10²¹ V/m² where it is small.", "Where the asymmetry is near 1, Vzz's sign and axis say little.", "The remaining notes are on the crystal's structure and ground state.", "The crystal lies 8 meV per atom above another structure of this formula, one built by analogy with a form of HoPdGe, in space group Pmmn.", "The magnetic order is undecided, since the lowest states are too close to rank with confidence. DFT often gives a metal weak moments that the real one lacks, so this one's may not be real.", "Spin–orbit coupling takes the ground state's density of states at the Fermi level from 1.23 to 2.50 per eV per atom. So large a change may come from a sharp peak, and is then unreliable.", "Spin–orbit coupling takes the ground state's largest spin moment from 0.33 to 0.15 μB."]}, "run_times": {"this_property": ["Our DFT code, r²SCAN single point with electric field gradients, with its SCF unconverged, 4 runs (18 atoms, spin-polarised): from 9.1 min (288 k-points) to 47 min (675 k-points) on 16 vCPUs (AMD EPYC), summing to 97 min.", "Our DFT code, r²SCAN single point with electric field gradients, 2 runs (18 atoms, spin-polarised): 16 min (288 k-points) and 46 min (675 k-points) on 32 vCPUs.", "Our DFT code, r²SCAN single point, with its SCF unconverged (18 atoms, 288 k-points, spin-polarised): 9.6 min on 16 vCPUs (AMD EPYC).", "Our DFT code, r²SCAN single point (18 atoms, 288 k-points, spin-polarised): 16 min on 32 vCPUs (AMD EPYC).", "Together these used 70 vCPU-hours."]}}